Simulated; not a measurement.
{"series": "exchange with a surface group, as the crystal changes (reaction: Ge₂H₆(g) + Cl* → GeH₃* + GeH₃Cl(g); face: (001)-2×1; cover of the other sites: Cl)", "what_changes": "the crystal", "about": "These values are gathered from the members' own records, and the series may have further members that aren't given here. A pair of members is compared in the methods that have both. The methods disagree on it if two put it in opposite orders, each by more than any stated margin, and it's otherwise too close to tell if one is within that margin. Signs are counted likewise. A percentage is null where the mean size is within the margin. Agreement between methods doesn't show that they're right.", "quantities": [{"quantity": "the adsorption energy, in eV", "methods_and_checks": ["Plane-wave PAW DFT on slabs in the DFT code, with no zero-point terms. A learned potential proposed the structures, r²SCAN+rVV10 converged them, and any other method is a single point on those. This sort of step hasn't been checked against measurements. Where 17 of our saddles' energies from the gas were set against experiments, mostly for small molecules on silicon and metals, r²SCAN+rVV10 was off by 0.38 eV on average (70% of their mean size), and too low in 16. On the same structures the error was 0.30 eV (55%) in rev-vdW-DF2, 0.28 eV (51%) in RPBE. RPBE has no dispersion term, so can put a state that dispersion binds, as it does a large adsorbed molecule, far too high. The methods' agreement is therefore also counted without it."], "members": [{"member": "Ge, at a surface Ge atom", "note": "Its own record lists a doubt. Its path starts with one bond already parted, for which no saddle was located.", "r²SCAN+rVV10": -0.24, "HSE06-D3(BJ)": -0.32, "rev-vdW-DF2": -0.22, "RPBE": 0.15, "ωB97M-V": -0.28}, {"member": "Si, at a surface Si atom", "note": "Its own record lists a doubt.", "r²SCAN+rVV10": -0.22, "HSE06-D3(BJ)": -0.31, "rev-vdW-DF2": -0.21, "RPBE": 0.15, "ωB97M-V": -0.27}], "agreement": {"margin": 0.03, "all methods but RPBE": {"on_each_member's_sign": {"agree": 2, "disagree": 0}, "on_each_pair's_order": {"agree": 0, "disagree": 0, "too_close_to_tell": 1}}, "all methods": {"on_each_member's_sign": {"agree": 0, "disagree": 2}, "on_each_pair's_order": {"agree": 0, "disagree": 0, "too_close_to_tell": 1}}, "HSE06-D3(BJ) against r²SCAN+rVV10": {"on_each_member's_sign": {"agree": 2, "disagree": 0}, "on_each_pair's_order": {"agree": 0, "disagree": 0, "too_close_to_tell": 1}, "mean_difference": -0.085, "mean_absolute_difference_as_percent_of_the_mean_size": 37.0, "mean_absolute_difference_in_changes_between_members_as_percent_of_their_mean_size": null}, "rev-vdW-DF2 against r²SCAN+rVV10": {"on_each_member's_sign": {"agree": 2, "disagree": 0}, "on_each_pair's_order": {"agree": 0, "disagree": 0, "too_close_to_tell": 1}, "mean_difference": 0.015, "mean_absolute_difference_as_percent_of_the_mean_size": 6.5, "mean_absolute_difference_in_changes_between_members_as_percent_of_their_mean_size": null}, "ωB97M-V against r²SCAN+rVV10": {"on_each_member's_sign": {"agree": 2, "disagree": 0}, "on_each_pair's_order": {"agree": 0, "disagree": 0, "too_close_to_tell": 1}, "mean_difference": -0.045, "mean_absolute_difference_as_percent_of_the_mean_size": 19.6, "mean_absolute_difference_in_changes_between_members_as_percent_of_their_mean_size": null}, "RPBE against r²SCAN+rVV10": {"on_each_member's_sign": {"agree": 0, "disagree": 2}, "on_each_pair's_order": {"agree": 0, "disagree": 0, "too_close_to_tell": 1}, "mean_difference": 0.38, "mean_absolute_difference_as_percent_of_the_mean_size": 165.2, "mean_absolute_difference_in_changes_between_members_as_percent_of_their_mean_size": null}}}, {"quantity": "the reaction energy, in eV", "methods_and_checks": ["Plane-wave PAW DFT on slabs in the DFT code, with no zero-point terms. A learned potential proposed the structures, r²SCAN+rVV10 converged them, and any other method is a single point on those. This sort of step hasn't been checked against measurements. Where 17 of our saddles' energies from the gas were set against experiments, mostly for small molecules on silicon and metals, r²SCAN+rVV10 was off by 0.38 eV on average (70% of their mean size), and too low in 16. On the same structures the error was 0.30 eV (55%) in rev-vdW-DF2, 0.28 eV (51%) in RPBE. RPBE has no dispersion term, so can put a state that dispersion binds, as it does a large adsorbed molecule, far too high. The methods' agreement is therefore also counted without it."], "members": [{"member": "Ge, at a surface Ge atom", "note": "Its own record lists a doubt.", "r²SCAN+rVV10": -0.35, "HSE06-D3(BJ)": -0.44, "rev-vdW-DF2": -0.35, "RPBE": -0.19, "ωB97M-V": -0.45}, {"member": "Si, at a surface Si atom", "note": "Its own record lists a doubt.", "r²SCAN+rVV10": 0.1, "HSE06-D3(BJ)": 0.0, "rev-vdW-DF2": 0.09, "RPBE": 0.25, "ωB97M-V": 0.05}], "agreement": {"margin": 0.03, "all methods but RPBE": {"on_each_member's_sign": {"agree": 1, "disagree": 0, "too_close_to_tell": 1}, "on_each_pair's_order": {"agree": 1, "disagree": 0}}, "all methods": {"on_each_member's_sign": {"agree": 1, "disagree": 0, "too_close_to_tell": 1}, "on_each_pair's_order": {"agree": 1, "disagree": 0}}, "HSE06-D3(BJ) against r²SCAN+rVV10": {"on_each_member's_sign": {"agree": 1, "disagree": 0, "too_close_to_tell": 1}, "on_each_pair's_order": {"agree": 1, "disagree": 0}, "mean_difference": -0.095, "mean_absolute_difference_as_percent_of_the_mean_size": 42.2, "mean_absolute_difference_in_changes_between_members_as_percent_of_their_mean_size": 2.2}, "rev-vdW-DF2 against r²SCAN+rVV10": {"on_each_member's_sign": {"agree": 2, "disagree": 0}, "on_each_pair's_order": {"agree": 1, "disagree": 0}, "mean_difference": -0.005, "mean_absolute_difference_as_percent_of_the_mean_size": 2.2, "mean_absolute_difference_in_changes_between_members_as_percent_of_their_mean_size": 2.2}, "ωB97M-V against r²SCAN+rVV10": {"on_each_member's_sign": {"agree": 2, "disagree": 0}, "on_each_pair's_order": {"agree": 1, "disagree": 0}, "mean_difference": -0.075, "mean_absolute_difference_as_percent_of_the_mean_size": 33.3, "mean_absolute_difference_in_changes_between_members_as_percent_of_their_mean_size": 11.1}, "RPBE against r²SCAN+rVV10": {"on_each_member's_sign": {"agree": 2, "disagree": 0}, "on_each_pair's_order": {"agree": 1, "disagree": 0}, "mean_difference": 0.155, "mean_absolute_difference_as_percent_of_the_mean_size": 68.9, "mean_absolute_difference_in_changes_between_members_as_percent_of_their_mean_size": 2.2}}}]}